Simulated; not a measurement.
{"material": "amorphous Dy₀.₉Al₀.₁O₀.₉₁N₀.₃₉ on GaN", "family": "amorphous insulators on GaN and silicon carbide", "design": {"channel": "GaN", "host": "Dy", "guest": "Al", "share": 0.1, "nitrogen": 0.3}, "what": "one periodic stack of amorphous Dy₀.₉Al₀.₁O₀.₉₁N₀.₃₉ and GaN(0001), with two interfaces", "formula": "Al5Dy42Ga120H18N141O48", "method": "Quenched from the melt with the learned potential PET-MAD, and partly relaxed in r²SCAN (our DFT code) with the channel's inner planes held. The barriers use this stack's line-up, HSE06 edges for the channel, and dielectric-dependent PBE0 edges for the vibrating glass. The channel is two mirrored halves, whose backs are capped with hydrogen and face each other across a gap.", "check_against_measurements": {"summary": "Barriers for holes were compared with 18 photoemission values from three groups, mostly of simple oxides on GaN. A change of insulator within one group's values was 0.63 eV off, against 1.03 eV for predicting no change, but among the metal oxides alone it was hardly better than predicting no change. Barriers for electrons failed the same check (1.6 eV off, no better than no change), and oxynitrides, the interface's own dipole and the other properties are unchecked.", "properties": {"barrier for holes": {"bar": "missed, with an error in a change of 0.63 eV, where 0.5 was allowed and predicting no change gives 1.03", "least_change_taken_as_resolved": "0.65 eV"}}, "failed": {"barrier for electrons": "an error in a change of 1.63 eV, against a bar of 0.50 and 1.60 for predicting no change"}}, "known_limit": "Against 12 measured cases on GaN and SiC, ten of this method's conduction edges were within about 0.8 eV, as often high as low. MgO's was about 3 eV too low, and that of an oxide of Al and Ti 1.5 eV too high. So a change in the barrier for electrons between insulators was no better than predicting none. Where our DFT code holds a lanthanide's 4f shell in the core, it uses pslibrary's PAW files with an added f projector. That projector was set by agreement with VASP, so a repeat in VASP isn't wholly independent.", "caveats": ["The learned potential treated Dy as Y. DFT has Dy with its 4f shell in the core, so the edges leave out any 4f levels.", "By our own rule, a cell is partly crystallised if its cations' strongest Bragg peak is over half a perfect crystal's. Glassy ones have 0.15 to 0.4 of it, and some lie between.", "The hybrid's gaps of these glasses can miss those of real films by about 2 eV either way. Silica's is 9.9 eV against a measured 8.9 (Afanas'ev and Stesmans, 2000), and MgO's barriers on GaN are 2.3 eV for holes and 0.1 for electrons, against a measured 1.2 and 2.8 (Supardan and colleagues, 2019)."], "quench_ps": 13.8, "partly_crystallised": false, "strongest_bragg_peak_of_the_cations": 0.422, "barriers_ev": {"electrons": 0.818, "holes": -0.478}, "r2scan_gap_at_one_k_point_ev": 1.303, "largest_force_left_ev_angstrom": 0.129, "structure_from_learned_potential": {"lattice_angstrom": [[9.567, 5.524, 0.0], [-9.567, 5.524, 0.0], [0.0, 0.0, 48.296]], "sites_fractional": [["Ga", 0.0066, 0.506, 0.5714], ["Ga", 0.1762, 0.8421, 0.5817], ["Ga", 0.0015, 0.9994, 0.5834], ["Ga", 0.1702, 0.3331, 0.5805], ["Ga", 0.3353, 0.6691, 0.5813], ["Ga", 0.3395, 0.1784, 0.5822], ["Ga", 0.5089, 0.5066, 0.5843], ["Ga", 0.6681, 0.8421, 0.5802], ["Ga", 0.4999, 0.0044, 0.581], ["Ga", 0.6689, 0.3365, 0.5805], ["Ga", 0.8473, 0.6707, 0.5814], ["Ga", 0.8395, 0.1753, 0.5822], ["N", 0.1725, 0.6734, 0.5666], ["N", 0.3391, 0.0098, 0.567], ["N", 0.1659, 0.1654, 0.5682], ["N", 0.339, 0.5023, 0.5687], ["N", 0.4994, 0.8366, 0.5677], ["N", 0.5072, 0.3437, 0.5675], ["N", 0.6767, 0.6747, 0.5696], ["N", 0.8389, 0.0081, 0.5688], ["N", 0.6711, 0.1695, 0.5683], ["N", 0.8373, 0.5029, 0.5666], ["N", 0.0069, 0.8384, 0.5679], ["N", 0.0045, 0.3368, 0.5672], ["Ga", 0.1703, 0.6706, 0.5259], ["Ga", 0.3344, 0.002, 0.5273], ["Ga", 0.1666, 0.1652, 0.5277], ["Ga", 0.3349, 0.5002, 0.5279], ["Ga", 0.5, 0.8342, 0.5272], ["Ga", 0.4999, 0.3345, 0.5275], ["Ga", 0.6673, 0.6669, 0.5281], ["Ga", 0.8349, 0.0011, 0.5278], ["Ga", 0.6669, 0.1665, 0.5275], ["Ga", 0.8312, 0.5004, 0.5258], ["Ga", 0.0012, 0.8346, 0.5276], ["Ga", 0.0003, 0.3309, 0.526], ["N", 0.0, 0.5, 0.5139], ["N", 0.1667, 0.8333, 0.5139], ["N", 0.0, 0.0, 0.5139], ["N", 0.1667, 0.3333, 0.5139], ["N", 0.3333, 0.6667, 0.5139], ["N", 0.3333, 0.1667, 0.5139], ["N", 0.5, 0.5, 0.5139], ["N", 0.6667, 0.8333, 0.5139], ["N", 0.5, 0.0, 0.5139], ["N", 0.6667, 0.3333, 0.5139], ["N", 0.8333, 0.6667, 0.5139], ["N", 0.8333, 0.1667, 0.5139], ["Ga", 0.0, 0.5, 0.4734], ["Ga", 0.1667, 0.8333, 0.4734], ["Ga", 0.0, 0.0, 0.4734], ["Ga", 0.1667, 0.3333, 0.4734], ["Ga", 0.3333, 0.6667, 0.4734], ["Ga", 0.3333, 0.1667, 0.4734], ["Ga", 0.5, 0.5, 0.4734], ["Ga", 0.6667, 0.8333, 0.4734], ["Ga", 0.5, 0.0, 0.4734], ["Ga", 0.6667, 0.3333, 0.4734], ["Ga", 0.8333, 0.6667, 0.4734], ["Ga", 0.8333, 0.1667, 0.4734], ["N", 0.1667, 0.6667, 0.4601], ["N", 0.3333, 1.0, 0.4601], ["N", 0.1667, 0.1667, 0.4601], ["N", 0.3333, 0.5, 0.4601], ["N", 0.5, 0.8333, 0.4601], ["N", 0.5, 0.3333, 0.4601], ["N", 0.6667, 0.6667, 0.4601], ["N", 0.8333, 1.0, 0.4601], ["N", 0.6667, 0.1667, 0.4601], ["N", 0.8333, 0.5, 0.4601], ["N", 0.0, 0.8333, 0.4601], ["N", 1.0, 0.3333, 0.4601], ["Ga", 0.1667, 0.6667, 0.4196], ["Ga", 0.3333, 1.0, 0.4196], ["Ga", 0.1667, 0.1667, 0.4196], ["Ga", 0.3333, 0.5, 0.4196], ["Ga", 0.5, 0.8333, 0.4196], ["Ga", 0.5, 0.3333, 0.4196], ["Ga", 0.6667, 0.6667, 0.4196], ["Ga", 0.8333, 1.0, 0.4196], ["Ga", 0.6667, 0.1667, 0.4196], ["Ga", 0.8333, 0.5, 0.4196], ["Ga", 0.0, 0.8333, 0.4196], ["Ga", 1.0, 0.3333, 0.4196], ["N", 0.0, 0.5, 0.4064], ["N", 0.1667, 0.8333, 0.4064], ["N", 0.0, 0.0, 0.4064], ["N", 0.1667, 0.3333, 0.4064], ["N", 0.3333, 0.6667, 0.4064], ["N", 0.3333, 0.1667, 0.4064], ["N", 0.5, 0.5, 0.4064], ["N", 0.6667, 0.8333, 0.4064], ["N", 0.5, 0.0, 0.4064], ["N", 0.6667, 0.3333, 0.4064], ["N", 0.8333, 0.6667, 0.4064], ["N", 0.8333, 0.1667, 0.4064], ["Ga", 0.0, 0.5, 0.3658], ["Ga", 0.1667, 0.8333, 0.3658], ["Ga", 0.0, 0.0, 0.3658], ["Ga", 0.1667, 0.3333, 0.3658], ["Ga", 0.3333, 0.6667, 0.3658], ["Ga", 0.3333, 0.1667, 0.3658], ["Ga", 0.5, 0.5, 0.3658], ["Ga", 0.6667, 0.8333, 0.3658], ["Ga", 0.5, 0.0, 0.3658], ["Ga", 0.6667, 0.3333, 0.3658], ["Ga", 0.8333, 0.6667, 0.3658], ["Ga", 0.8333, 0.1667, 0.3658], ["N", 0.1667, 0.6667, 0.3526], ["N", 0.3333, 1.0, 0.3526], ["N", 0.1667, 0.1667, 0.3526], ["N", 0.3333, 0.5, 0.3526], ["N", 0.5, 0.8333, 0.3526], ["N", 0.5, 0.3333, 0.3526], ["N", 0.6667, 0.6667, 0.3526], ["N", 0.8333, 1.0, 0.3526], ["N", 0.6667, 0.1667, 0.3526], ["N", 0.8333, 0.5, 0.3526], ["N", 0.0, 0.8333, 0.3526], ["N", 1.0, 0.3333, 0.3526], ["H", 0.3333, 1.0, 0.3315], ["H", 0.1667, 0.1667, 0.3315], ["H", 0.3333, 0.5, 0.3315], ["H", 0.5, 0.8333, 0.3315], ["H", 0.6667, 0.6667, 0.3315], ["H", 0.6667, 0.1667, 0.3315], ["H", 0.8333, 0.5, 0.3315], ["H", 0.0, 0.8333, 0.3315], ["H", 1.0, 0.3333, 0.3315], ["Ga", 0.0095, 0.4963, 0.9995], ["Ga", 0.1862, 0.8453, 0.9996], ["Ga", 0.0022, 0.0028, 0.0075], ["Ga", 0.1546, 0.3492, 0.0008], ["Ga", 0.3198, 0.6531, 0.0034], ["Ga", 0.3314, 0.1753, 0.9969], ["Ga", 0.5019, 0.4968, 0.999], ["Ga", 0.6553, 0.8345, 0.9951], ["Ga", 0.4722, 0.9851, 0.0003], ["Ga", 0.6606, 0.3213, 0.9992], ["Ga", 0.8314, 0.6751, 0.9957], ["Ga", 0.8269, 0.1644, 0.0001], ["N", 0.1624, 0.67, 0.0144], ["N", 0.3286, 0.0148, 0.016], ["N", 0.1637, 0.179, 0.0123], ["N", 0.3356, 0.4962, 0.0141], ["N", 0.4891, 0.8255, 0.0129], ["N", 0.5006, 0.3338, 0.0131], ["N", 0.6644, 0.6705, 0.0112], ["N", 0.8284, 0.994, 0.0125], ["N", 0.6535, 0.1509, 0.0133], ["N", 0.8348, 0.5014, 0.0084], ["N", 0.0065, 0.8343, 0.0111], ["N", 0.9863, 0.3279, 0.0165], ["Ga", 0.1657, 0.6671, 0.0546], ["Ga", 0.3335, 0.0024, 0.0548], ["Ga", 0.1696, 0.1705, 0.0539], ["Ga", 0.3348, 0.4994, 0.0545], ["Ga", 0.5, 0.8332, 0.0535], ["Ga", 0.4998, 0.3329, 0.0532], ["Ga", 0.6662, 0.6675, 0.0522], ["Ga", 0.8303, 0.9991, 0.0539], ["Ga", 0.6646, 0.1645, 0.0535], ["Ga", 0.8335, 0.5001, 0.0519], ["Ga", 0.0009, 0.8308, 0.0536], ["Ga", 0.9984, 0.3325, 0.0553], ["N", 0.0, 0.5, 0.067], ["N", 0.1667, 0.8333, 0.067], ["N", 0.0, 0.0, 0.067], ["N", 0.1667, 0.3333, 0.067], ["N", 0.3333, 0.6667, 0.067], ["N", 0.3333, 0.1667, 0.067], ["N", 0.5, 0.5, 0.067], ["N", 0.6667, 0.8333, 0.067], ["N", 0.5, 0.0, 0.067], ["N", 0.6667, 0.3333, 0.067], ["N", 0.8333, 0.6667, 0.067], ["N", 0.8333, 0.1667, 0.067], ["Ga", 0.0, 0.5, 0.1076], ["Ga", 0.1667, 0.8333, 0.1076], ["Ga", 0.0, 0.0, 0.1076], ["Ga", 0.1667, 0.3333, 0.1076], ["Ga", 0.3333, 0.6667, 0.1076], ["Ga", 0.3333, 0.1667, 0.1076], ["Ga", 0.5, 0.5, 0.1076], ["Ga", 0.6667, 0.8333, 0.1076], ["Ga", 0.5, 0.0, 0.1076], ["Ga", 0.6667, 0.3333, 0.1076], ["Ga", 0.8333, 0.6667, 0.1076], ["Ga", 0.8333, 0.1667, 0.1076], ["N", 0.1667, 0.6667, 0.1208], ["N", 0.3333, 1.0, 0.1208], ["N", 0.1667, 0.1667, 0.1208], ["N", 0.3333, 0.5, 0.1208], ["N", 0.5, 0.8333, 0.1208], ["N", 0.5, 0.3333, 0.1208], ["N", 0.6667, 0.6667, 0.1208], ["N", 0.8333, 1.0, 0.1208], ["N", 0.6667, 0.1667, 0.1208], ["N", 0.8333, 0.5, 0.1208], ["N", 0.0, 0.8333, 0.1208], ["N", 1.0, 0.3333, 0.1208], ["Ga", 0.1667, 0.6667, 0.1613], ["Ga", 0.3333, 1.0, 0.1613], ["Ga", 0.1667, 0.1667, 0.1613], ["Ga", 0.3333, 0.5, 0.1613], ["Ga", 0.5, 0.8333, 0.1613], ["Ga", 0.5, 0.3333, 0.1613], ["Ga", 0.6667, 0.6667, 0.1613], ["Ga", 0.8333, 1.0, 0.1613], ["Ga", 0.6667, 0.1667, 0.1613], ["Ga", 0.8333, 0.5, 0.1613], ["Ga", 0.0, 0.8333, 0.1613], ["Ga", 1.0, 0.3333, 0.1613], ["N", 0.0, 0.5, 0.1746], ["N", 0.1667, 0.8333, 0.1746], ["N", 0.0, 0.0, 0.1746], ["N", 0.1667, 0.3333, 0.1746], ["N", 0.3333, 0.6667, 0.1746], ["N", 0.3333, 0.1667, 0.1746], ["N", 0.5, 0.5, 0.1746], ["N", 0.6667, 0.8333, 0.1746], ["N", 0.5, 0.0, 0.1746], ["N", 0.6667, 0.3333, 0.1746], ["N", 0.8333, 0.6667, 0.1746], ["N", 0.8333, 0.1667, 0.1746], ["Ga", 0.0, 0.5, 0.2151], ["Ga", 0.1667, 0.8333, 0.2151], ["Ga", 0.0, 0.0, 0.2151], ["Ga", 0.1667, 0.3333, 0.2151], ["Ga", 0.3333, 0.6667, 0.2151], ["Ga", 0.3333, 0.1667, 0.2151], ["Ga", 0.5, 0.5, 0.2151], ["Ga", 0.6667, 0.8333, 0.2151], ["Ga", 0.5, 0.0, 0.2151], ["Ga", 0.6667, 0.3333, 0.2151], ["Ga", 0.8333, 0.6667, 0.2151], ["Ga", 0.8333, 0.1667, 0.2151], ["N", 0.1667, 0.6667, 0.2284], ["N", 0.3333, 1.0, 0.2284], ["N", 0.1667, 0.1667, 0.2284], ["N", 0.3333, 0.5, 0.2284], ["N", 0.5, 0.8333, 0.2284], ["N", 0.5, 0.3333, 0.2284], ["N", 0.6667, 0.6667, 0.2284], ["N", 0.8333, 1.0, 0.2284], ["N", 0.6667, 0.1667, 0.2284], ["N", 0.8333, 0.5, 0.2284], ["N", 0.0, 0.8333, 0.2284], ["N", 1.0, 0.3333, 0.2284], ["H", 0.3333, 1.0, 0.2495], ["H", 0.1667, 0.1667, 0.2495], ["H", 0.3333, 0.5, 0.2495], ["H", 0.5, 0.8333, 0.2495], ["H", 0.6667, 0.6667, 0.2495], ["H", 0.6667, 0.1667, 0.2495], ["H", 0.8333, 0.5, 0.2495], ["H", 0.0, 0.8333, 0.2495], ["H", 1.0, 0.3333, 0.2495], ["O", 0.8571, 0.204, 0.6214], ["N", 0.9461, 0.1349, 0.7371], ["O", 0.5626, 0.5966, 0.786], ["O", 0.0241, 0.8807, 0.7334], ["O", 0.6256, 0.2611, 0.9633], ["N", 0.2305, 0.5331, 0.8639], ["Dy", 0.679, 0.0253, 0.6431], ["Dy", 0.9628, 0.3501, 0.9343], ["N", 0.3568, 0.1957, 0.6206], ["Dy", 0.3397, 0.8037, 0.6525], ["O", 0.1506, 0.3214, 0.6185], ["N", 0.311, 0.1736, 0.958], ["Dy", 0.8765, 0.0068, 0.9421], ["O", 0.1887, 0.9188, 0.8664], ["N", 0.3294, 0.8927, 0.9678], ["N", 0.6523, 0.1531, 0.7376], ["O", 0.8936, 0.8952, 0.9046], ["Dy", 0.6345, 0.0781, 0.9412], ["O", 0.9069, 0.6625, 0.8744], ["Dy", 0.1277, 0.0566, 0.8954], ["Dy", 0.079, 0.7086, 0.7678], ["O", 0.314, 0.6531, 0.6189], ["O", 0.363, 0.1167, 0.7244], ["Al", 0.2986, 0.0124, 0.9442], ["Dy", 0.7762, 0.2092, 0.8742], ["Dy", 0.4159, 0.369, 0.7954], ["O", 0.0593, 0.2115, 0.9237], ["Dy", 0.5145, 0.6087, 0.6955], ["O", 0.6598, 0.8572, 0.6186], ["N", 0.1869, 0.3285, 0.8126], ["Dy", 0.0093, 0.8215, 0.8372], ["O", 0.4915, 0.4759, 0.9601], ["N", 0.7752, 0.5679, 0.7463], ["Dy", 0.1055, 0.3481, 0.7635], ["O", 0.7799, 0.7778, 0.8416], ["Dy", 0.859, 0.2388, 0.7059], ["O", 0.4933, 0.0102, 0.6204], ["N", 0.7488, 0.7095, 0.6821], ["O", 0.2543, 0.4667, 0.7292], ["Dy", 0.8421, 0.5716, 0.7021], ["Dy", 0.5496, 0.322, 0.9293], ["Dy", 0.8865, 0.9378, 0.7075], ["N", 0.2781, 0.8167, 0.7431], ["Dy", 0.2785, 0.3568, 0.8583], ["O", 0.1828, 0.5774, 0.7803], ["Dy", 0.5915, 0.6642, 0.9334], ["O", 0.6774, 0.5385, 0.912], ["Al", 0.0144, 0.1768, 0.8274], ["O", 0.944, 0.2762, 0.8449], ["O", 0.8282, 0.7289, 0.9591], ["O", 0.4457, 0.0852, 0.9185], ["O", 0.0813, 0.1222, 0.8564], ["O", 0.3452, 0.6292, 0.6756], ["Dy", 0.0284, 0.1585, 0.6489], ["Dy", 0.0991, 0.4782, 0.8228], ["O", 0.6995, 0.3584, 0.6179], ["O", 0.0371, 0.3637, 0.6725], ["Dy", 0.3196, 0.4868, 0.6401], ["Dy", 0.7335, 0.9006, 0.8752], ["O", 0.5283, 0.2576, 0.7822], ["Dy", 0.3908, 0.7055, 0.7594], ["O", 0.0921, 0.064, 0.6856], ["Dy", 0.4054, 0.9759, 0.8785], ["O", 0.8403, 0.0659, 0.6758], ["N", 0.5655, 0.6957, 0.885], ["O", 0.8768, 0.6684, 0.6201], ["O", 0.8942, 0.314, 0.7822], ["Al", 0.3437, 0.0345, 0.6312], ["O", 0.1381, 0.9057, 0.9265], ["Dy", 0.4457, 0.0533, 0.7607], ["N", 0.1458, 0.4809, 0.9704], ["Dy", 0.1947, 0.9019, 0.7079], ["O", 0.3546, 0.5703, 0.9235], ["N", 0.2061, 0.8568, 0.6195], ["O", 0.9765, 0.9741, 0.6226], ["Dy", 0.0299, 0.0083, 0.7705], ["N", 0.0681, 0.6903, 0.681], ["O", 0.7707, 0.0635, 0.907], ["Dy", 0.1459, 0.5469, 0.7008], ["O", 0.6079, 0.0187, 0.8602], ["O", 0.4037, 0.3875, 0.6814], ["O", 0.5552, 0.6808, 0.7356], ["O", 0.2304, 0.2299, 0.7606], ["N", 0.3231, 0.9979, 0.6687], ["Dy", 0.0482, 0.8353, 0.6467], ["N", 0.8456, 0.1795, 0.9621], ["Dy", 0.1184, 0.663, 0.876], ["Dy", 0.5323, 0.3463, 0.6452], ["Dy", 0.7758, 0.0855, 0.7687], ["O", 0.0867, 0.8719, 0.7937], ["O", 0.5542, 0.8976, 0.7817], ["Dy", 0.7431, 0.363, 0.762], ["O", 0.7913, 0.8385, 0.7644], ["Dy", 0.2722, 0.3453, 0.9388], ["N", 0.8935, 0.037, 0.8044], ["O", 0.9517, 0.4504, 0.7263], ["O", 0.7484, 0.297, 0.9118], ["O", 0.0588, 0.6511, 0.8303], ["N", 0.722, 0.321, 0.6765], ["Dy", 0.6914, 0.8216, 0.8042], ["N", 0.3306, 0.7804, 0.8974], ["O", 0.3285, 0.2786, 0.9], ["N", 0.644, 0.8681, 0.9565], ["O", 0.5382, 0.9395, 0.677], ["N", 0.5254, 0.5244, 0.6241], ["Al", 0.6797, 0.6579, 0.7558], ["Dy", 0.9191, 0.7061, 0.92], ["Dy", 0.2546, 0.6924, 0.9398], ["O", 0.0429, 0.5868, 0.921], ["Dy", 0.8781, 0.3987, 0.6427], ["O", 0.4832, 0.4207, 0.8404], ["Dy", 0.7214, 0.7167, 0.636], ["Dy", 0.5253, 0.1153, 0.6949], ["Dy", 0.2541, 0.2401, 0.7145], ["Dy", 0.665, 0.5772, 0.8664], ["Al", 0.3787, 0.647, 0.888]]}, "structure_after_r2scan": {"lattice_angstrom": [[9.567, 5.524, 0.0], [-9.567, 5.524, 0.0], [0.0, 0.0, 48.296]], "sites_fractional": [["Ga", 0.004, 0.5039, 0.5723], ["Ga", 0.1711, 0.8394, 0.5835], ["Ga", 0.9978, 0.9957, 0.5832], ["Ga", 0.1657, 0.3294, 0.5801], ["Ga", 0.3328, 0.6667, 0.5813], ["Ga", 0.3358, 0.1739, 0.5827], ["Ga", 0.5068, 0.5033, 0.584], ["Ga", 0.6655, 0.8396, 0.5805], ["Ga", 0.4944, 0.0011, 0.5819], ["Ga", 0.6658, 0.3336, 0.5807], ["Ga", 0.846, 0.6691, 0.5823], ["Ga", 0.8341, 0.171, 0.5823], ["N", 0.1698, 0.6718, 0.5672], ["N", 0.3345, 0.0052, 0.5674], ["N", 0.1632, 0.1626, 0.5681], ["N", 0.3359, 0.4997, 0.5686], ["N", 0.497, 0.8352, 0.5679], ["N", 0.5039, 0.3395, 0.5675], ["N", 0.6749, 0.6728, 0.5697], ["N", 0.8355, 0.0056, 0.5685], ["N", 0.6661, 0.1656, 0.5685], ["N", 0.8347, 0.5009, 0.5669], ["N", 0.0042, 0.8356, 0.5679], ["N", 0.9996, 0.3338, 0.5672], ["Ga", 0.1698, 0.6707, 0.5265], ["Ga", 0.3336, 0.0012, 0.5278], ["Ga", 0.1664, 0.1647, 0.5279], ["Ga", 0.3347, 0.5, 0.528], ["Ga", 0.4997, 0.8343, 0.5275], ["Ga", 0.4994, 0.334, 0.5277], ["Ga", 0.6675, 0.667, 0.5284], ["Ga", 0.8345, 0.0009, 0.5279], ["Ga", 0.666, 0.1658, 0.5278], ["Ga", 0.831, 0.5004, 0.5263], ["Ga", 0.0011, 0.8342, 0.5279], ["Ga", 0.9998, 0.3309, 0.5263], ["N", 0.0, 0.5, 0.5139], ["N", 0.1667, 0.8333, 0.5139], ["N", 0.0, 0.0, 0.5139], ["N", 0.1667, 0.3333, 0.5139], ["N", 0.3333, 0.6667, 0.5139], ["N", 0.3333, 0.1667, 0.5139], ["N", 0.5, 0.5, 0.5139], ["N", 0.6667, 0.8333, 0.5139], ["N", 0.5, 0.0, 0.5139], ["N", 0.6667, 0.3333, 0.5139], ["N", 0.8333, 0.6667, 0.5139], ["N", 0.8333, 0.1667, 0.5139], ["Ga", 0.0, 0.5, 0.4734], ["Ga", 0.1667, 0.8333, 0.4734], ["Ga", 0.0, 0.0, 0.4734], ["Ga", 0.1667, 0.3333, 0.4734], ["Ga", 0.3333, 0.6667, 0.4734], ["Ga", 0.3333, 0.1667, 0.4734], ["Ga", 0.5, 0.5, 0.4734], ["Ga", 0.6667, 0.8333, 0.4734], ["Ga", 0.5, 0.0, 0.4734], ["Ga", 0.6667, 0.3333, 0.4734], ["Ga", 0.8333, 0.6667, 0.4734], ["Ga", 0.8333, 0.1667, 0.4734], ["N", 0.1667, 0.6667, 0.4601], ["N", 0.3333, 1.0, 0.4601], ["N", 0.1667, 0.1667, 0.4601], ["N", 0.3333, 0.5, 0.4601], ["N", 0.5, 0.8333, 0.4601], ["N", 0.5, 0.3333, 0.4601], ["N", 0.6667, 0.6667, 0.4601], ["N", 0.8333, 1.0, 0.4601], ["N", 0.6667, 0.1667, 0.4601], ["N", 0.8333, 0.5, 0.4601], ["N", 0.0, 0.8333, 0.4601], ["N", 1.0, 0.3333, 0.4601], ["Ga", 0.1667, 0.6667, 0.4196], ["Ga", 0.3333, 1.0, 0.4196], ["Ga", 0.1667, 0.1667, 0.4196], ["Ga", 0.3333, 0.5, 0.4196], ["Ga", 0.5, 0.8333, 0.4196], ["Ga", 0.5, 0.3333, 0.4196], ["Ga", 0.6667, 0.6667, 0.4196], ["Ga", 0.8333, 1.0, 0.4196], ["Ga", 0.6667, 0.1667, 0.4196], ["Ga", 0.8333, 0.5, 0.4196], ["Ga", 0.0, 0.8333, 0.4196], ["Ga", 1.0, 0.3333, 0.4196], ["N", 0.0, 0.5, 0.4064], ["N", 0.1667, 0.8333, 0.4064], ["N", 0.0, 0.0, 0.4064], ["N", 0.1667, 0.3333, 0.4064], ["N", 0.3333, 0.6667, 0.4064], ["N", 0.3333, 0.1667, 0.4064], ["N", 0.5, 0.5, 0.4064], ["N", 0.6667, 0.8333, 0.4064], ["N", 0.5, 0.0, 0.4064], ["N", 0.6667, 0.3333, 0.4064], ["N", 0.8333, 0.6667, 0.4064], ["N", 0.8333, 0.1667, 0.4064], ["Ga", 0.0, 0.5, 0.3658], ["Ga", 0.1667, 0.8333, 0.3658], ["Ga", 0.0, 0.0, 0.3658], ["Ga", 0.1667, 0.3333, 0.3658], ["Ga", 0.3333, 0.6667, 0.3658], ["Ga", 0.3333, 0.1667, 0.3658], ["Ga", 0.5, 0.5, 0.3658], ["Ga", 0.6667, 0.8333, 0.3658], ["Ga", 0.5, 0.0, 0.3658], ["Ga", 0.6667, 0.3333, 0.3658], ["Ga", 0.8333, 0.6667, 0.3658], ["Ga", 0.8333, 0.1667, 0.3658], ["N", 0.1667, 0.6667, 0.3526], ["N", 0.3333, 1.0, 0.3526], ["N", 0.1667, 0.1667, 0.3526], ["N", 0.3333, 0.5, 0.3526], ["N", 0.5, 0.8333, 0.3526], ["N", 0.5, 0.3333, 0.3526], ["N", 0.6667, 0.6667, 0.3526], ["N", 0.8333, 1.0, 0.3526], ["N", 0.6667, 0.1667, 0.3526], ["N", 0.8333, 0.5, 0.3526], ["N", 0.0, 0.8333, 0.3526], ["N", 1.0, 0.3333, 0.3526], ["H", 0.3333, 1.0, 0.3315], ["H", 0.1667, 0.1667, 0.3315], ["H", 0.3333, 0.5, 0.3315], ["H", 0.5, 0.8333, 0.3315], ["H", 0.6667, 0.6667, 0.3315], ["H", 0.6667, 0.1667, 0.3315], ["H", 0.8333, 0.5, 0.3315], ["H", 0.0, 0.8333, 0.3315], ["H", 1.0, 0.3333, 0.3315], ["Ga", 0.0105, 0.4937, 0.9989], ["Ga", 0.1871, 0.8416, 0.9993], ["Ga", 0.004, 0.0016, 0.0075], ["Ga", 0.1561, 0.3489, 0.9997], ["Ga", 0.3234, 0.6553, 0.0028], ["Ga", 0.3324, 0.1712, 0.9964], ["Ga", 0.503, 0.494, 0.9983], ["Ga", 0.6579, 0.8322, 0.995], ["Ga", 0.4736, 0.9825, 0.0002], ["Ga", 0.6611, 0.3183, 0.999], ["Ga", 0.8326, 0.6714, 0.9954], ["Ga", 0.8297, 0.1628, 0.9997], ["N", 0.1635, 0.6667, 0.0142], ["N", 0.3295, 0.0113, 0.0158], ["N", 0.1659, 0.1781, 0.0117], ["N", 0.337, 0.4962, 0.0134], ["N", 0.4925, 0.8252, 0.013], ["N", 0.5011, 0.3308, 0.0128], ["N", 0.6658, 0.6674, 0.011], ["N", 0.8302, 0.9923, 0.0127], ["N", 0.6556, 0.1492, 0.0132], ["N", 0.8355, 0.4984, 0.0084], ["N", 0.0074, 0.8325, 0.011], ["N", 0.9885, 0.3266, 0.0162], ["Ga", 0.1657, 0.6666, 0.0544], ["Ga", 0.3336, 0.0023, 0.0546], ["Ga", 0.1699, 0.171, 0.0535], ["Ga", 0.3349, 0.4993, 0.0539], ["Ga", 0.5002, 0.8331, 0.0534], ["Ga", 0.4999, 0.3327, 0.0529], ["Ga", 0.6661, 0.6671, 0.052], ["Ga", 0.8304, 0.9989, 0.0537], ["Ga", 0.6648, 0.1641, 0.0532], ["Ga", 0.8337, 0.4996, 0.0517], ["Ga", 0.001, 0.8303, 0.0534], ["Ga", 0.9985, 0.3324, 0.0549], ["N", 0.0, 0.5, 0.067], ["N", 0.1667, 0.8333, 0.067], ["N", 0.0, 0.0, 0.067], ["N", 0.1667, 0.3333, 0.067], ["N", 0.3333, 0.6667, 0.067], ["N", 0.3333, 0.1667, 0.067], ["N", 0.5, 0.5, 0.067], ["N", 0.6667, 0.8333, 0.067], ["N", 0.5, 0.0, 0.067], ["N", 0.6667, 0.3333, 0.067], ["N", 0.8333, 0.6667, 0.067], ["N", 0.8333, 0.1667, 0.067], ["Ga", 0.0, 0.5, 0.1076], ["Ga", 0.1667, 0.8333, 0.1076], ["Ga", 0.0, 0.0, 0.1076], ["Ga", 0.1667, 0.3333, 0.1076], ["Ga", 0.3333, 0.6667, 0.1076], ["Ga", 0.3333, 0.1667, 0.1076], ["Ga", 0.5, 0.5, 0.1076], ["Ga", 0.6667, 0.8333, 0.1076], ["Ga", 0.5, 0.0, 0.1076], ["Ga", 0.6667, 0.3333, 0.1076], ["Ga", 0.8333, 0.6667, 0.1076], ["Ga", 0.8333, 0.1667, 0.1076], ["N", 0.1667, 0.6667, 0.1208], ["N", 0.3333, 1.0, 0.1208], ["N", 0.1667, 0.1667, 0.1208], ["N", 0.3333, 0.5, 0.1208], ["N", 0.5, 0.8333, 0.1208], ["N", 0.5, 0.3333, 0.1208], ["N", 0.6667, 0.6667, 0.1208], ["N", 0.8333, 1.0, 0.1208], ["N", 0.6667, 0.1667, 0.1208], ["N", 0.8333, 0.5, 0.1208], ["N", 0.0, 0.8333, 0.1208], ["N", 1.0, 0.3333, 0.1208], ["Ga", 0.1667, 0.6667, 0.1613], ["Ga", 0.3333, 1.0, 0.1613], ["Ga", 0.1667, 0.1667, 0.1613], ["Ga", 0.3333, 0.5, 0.1613], ["Ga", 0.5, 0.8333, 0.1613], ["Ga", 0.5, 0.3333, 0.1613], ["Ga", 0.6667, 0.6667, 0.1613], ["Ga", 0.8333, 1.0, 0.1613], ["Ga", 0.6667, 0.1667, 0.1613], ["Ga", 0.8333, 0.5, 0.1613], ["Ga", 0.0, 0.8333, 0.1613], ["Ga", 1.0, 0.3333, 0.1613], ["N", 0.0, 0.5, 0.1746], ["N", 0.1667, 0.8333, 0.1746], ["N", 0.0, 0.0, 0.1746], ["N", 0.1667, 0.3333, 0.1746], ["N", 0.3333, 0.6667, 0.1746], ["N", 0.3333, 0.1667, 0.1746], ["N", 0.5, 0.5, 0.1746], ["N", 0.6667, 0.8333, 0.1746], ["N", 0.5, 0.0, 0.1746], ["N", 0.6667, 0.3333, 0.1746], ["N", 0.8333, 0.6667, 0.1746], ["N", 0.8333, 0.1667, 0.1746], ["Ga", 0.0, 0.5, 0.2151], ["Ga", 0.1667, 0.8333, 0.2151], ["Ga", 0.0, 0.0, 0.2151], ["Ga", 0.1667, 0.3333, 0.2151], ["Ga", 0.3333, 0.6667, 0.2151], ["Ga", 0.3333, 0.1667, 0.2151], ["Ga", 0.5, 0.5, 0.2151], ["Ga", 0.6667, 0.8333, 0.2151], ["Ga", 0.5, 0.0, 0.2151], ["Ga", 0.6667, 0.3333, 0.2151], ["Ga", 0.8333, 0.6667, 0.2151], ["Ga", 0.8333, 0.1667, 0.2151], ["N", 0.1667, 0.6667, 0.2284], ["N", 0.3333, 1.0, 0.2284], ["N", 0.1667, 0.1667, 0.2284], ["N", 0.3333, 0.5, 0.2284], ["N", 0.5, 0.8333, 0.2284], ["N", 0.5, 0.3333, 0.2284], ["N", 0.6667, 0.6667, 0.2284], ["N", 0.8333, 1.0, 0.2284], ["N", 0.6667, 0.1667, 0.2284], ["N", 0.8333, 0.5, 0.2284], ["N", 0.0, 0.8333, 0.2284], ["N", 1.0, 0.3333, 0.2284], ["H", 0.3333, 1.0, 0.2495], ["H", 0.1667, 0.1667, 0.2495], ["H", 0.3333, 0.5, 0.2495], ["H", 0.5, 0.8333, 0.2495], ["H", 0.6667, 0.6667, 0.2495], ["H", 0.6667, 0.1667, 0.2495], ["H", 0.8333, 0.5, 0.2495], ["H", 0.0, 0.8333, 0.2495], ["H", 1.0, 0.3333, 0.2495], ["O", 0.8424, 0.1932, 0.6216], ["N", 0.9334, 0.1181, 0.7375], ["O", 0.5467, 0.5846, 0.7808], ["O", 0.0565, 0.9295, 0.7274], ["O", 0.6288, 0.2542, 0.9634], ["N", 0.2421, 0.5193, 0.8624], ["Dy", 0.6622, 0.013, 0.6436], ["Dy", 0.9715, 0.3399, 0.9329], ["N", 0.3516, 0.1904, 0.6209], ["Dy", 0.3218, 0.7914, 0.6528], ["O", 0.1404, 0.3173, 0.6177], ["N", 0.3098, 0.1603, 0.9577], ["Dy", 0.8796, 0.9962, 0.9417], ["O", 0.1989, 0.9042, 0.866], ["N", 0.3305, 0.8819, 0.9682], ["N", 0.6577, 0.1527, 0.7386], ["O", 0.8935, 0.8787, 0.9052], ["Dy", 0.6411, 0.0706, 0.9412], ["O", 0.9187, 0.6576, 0.872], ["Dy", 0.1287, 0.0395, 0.8958], ["Dy", 0.1105, 0.6914, 0.7804], ["O", 0.3118, 0.6502, 0.6188], ["O", 0.3641, 0.0847, 0.7274], ["Al", 0.3022, 0.0009, 0.944], ["Dy", 0.7813, 0.1953, 0.8742], ["Dy", 0.4123, 0.3561, 0.7926], ["O", 0.0643, 0.1982, 0.923], ["Dy", 0.4861, 0.5767, 0.6987], ["O", 0.6532, 0.852, 0.6187], ["N", 0.1938, 0.2915, 0.8155], ["Dy", 0.0171, 0.8341, 0.8375], ["O", 0.4957, 0.4681, 0.9596], ["N", 0.7414, 0.5296, 0.7407], ["Dy", 0.1131, 0.3518, 0.7572], ["O", 0.7814, 0.7668, 0.8408], ["Dy", 0.8503, 0.2216, 0.7071], ["O", 0.4797, 0.0025, 0.6213], ["N", 0.742, 0.6905, 0.681], ["O", 0.2906, 0.5091, 0.7287], ["Dy", 0.8227, 0.5534, 0.6985], ["Dy", 0.5601, 0.3124, 0.9281], ["Dy", 0.8681, 0.9232, 0.7067], ["N", 0.2851, 0.8043, 0.7501], ["Dy", 0.2994, 0.3509, 0.8575], ["O", 0.2128, 0.5541, 0.7835], ["Dy", 0.5993, 0.6556, 0.9326], ["O", 0.6867, 0.5291, 0.911], ["Al", 0.0191, 0.145, 0.8283], ["O", 0.9515, 0.2434, 0.8469], ["O", 0.8325, 0.7164, 0.9583], ["O", 0.4502, 0.0727, 0.9191], ["O", 0.0538, 0.0515, 0.855], ["O", 0.3432, 0.6173, 0.6742], ["Dy", 0.0069, 0.151, 0.6474], ["Dy", 0.1028, 0.4439, 0.8224], ["O", 0.6923, 0.3517, 0.618], ["O", 0.0234, 0.3499, 0.6712], ["Dy", 0.3148, 0.4778, 0.639], ["Dy", 0.7415, 0.8911, 0.874], ["O", 0.5302, 0.2461, 0.7835], ["Dy", 0.4097, 0.6931, 0.7593], ["O", 0.0579, 0.039, 0.6787], ["Dy", 0.4127, 0.967, 0.8788], ["O", 0.8194, 0.0518, 0.6763], ["N", 0.5734, 0.685, 0.8846], ["O", 0.8736, 0.6666, 0.6207], ["O", 0.9115, 0.3246, 0.7849], ["Al", 0.3324, 0.03, 0.6334], ["O", 0.1451, 0.891, 0.9255], ["Dy", 0.457, 0.0359, 0.7634], ["N", 0.1432, 0.475, 0.9694], ["Dy", 0.1983, 0.8645, 0.7131], ["O", 0.3595, 0.5597, 0.9228], ["N", 0.1939, 0.8551, 0.6215], ["O", 0.9666, 0.9679, 0.6214], ["Dy", 0.0377, 0.0026, 0.7695], ["N", 0.0678, 0.6769, 0.6821], ["O", 0.7768, 0.0534, 0.9072], ["Dy", 0.1411, 0.5293, 0.6986], ["O", 0.6145, 0.0056, 0.8605], ["O", 0.386, 0.358, 0.6819], ["O", 0.5931, 0.7132, 0.7323], ["O", 0.2323, 0.2324, 0.7553], ["N", 0.3051, 0.9981, 0.6718], ["Dy", 0.0429, 0.8463, 0.6509], ["N", 0.8527, 0.1741, 0.9617], ["Dy", 0.1282, 0.6567, 0.8726], ["Dy", 0.5247, 0.3396, 0.6455], ["Dy", 0.7906, 0.0969, 0.7723], ["O", 0.1015, 0.8742, 0.795], ["O", 0.5762, 0.8997, 0.7815], ["Dy", 0.7391, 0.354, 0.7628], ["O", 0.8177, 0.8025, 0.7667], ["Dy", 0.2796, 0.333, 0.937], ["N", 0.897, 0.0218, 0.8031], ["O", 0.9786, 0.4193, 0.7295], ["O", 0.7482, 0.2831, 0.9119], ["O", 0.0788, 0.6401, 0.8262], ["N", 0.7166, 0.3168, 0.677], ["Dy", 0.7031, 0.81, 0.802], ["N", 0.3376, 0.7685, 0.8959], ["O", 0.3302, 0.2594, 0.899], ["N", 0.6486, 0.8612, 0.9562], ["O", 0.5167, 0.9298, 0.6772], ["N", 0.5201, 0.5164, 0.6236], ["Al", 0.6803, 0.6448, 0.7532], ["Dy", 0.9229, 0.6911, 0.9185], ["Dy", 0.2561, 0.6822, 0.9379], ["O", 0.0478, 0.5748, 0.9183], ["Dy", 0.869, 0.3903, 0.643], ["O", 0.4986, 0.4201, 0.8383], ["Dy", 0.7144, 0.7086, 0.6361], ["Dy", 0.5217, 0.1107, 0.6961], ["Dy", 0.2367, 0.1689, 0.7095], ["Dy", 0.6751, 0.5709, 0.8652], ["Al", 0.3861, 0.6352, 0.887]]}, "definitions": "The barrier for holes is the channel's valence edge less the insulator's, and that for electrons is the insulator's conduction edge less the channel's. By our own rule, the glass's valence edge passes over one filled level for every 20 anions, which in oxides usually puts it 0.2 to 0.7 eV under the highest, and with nitrogen can put it further. Its conduction edge passes over up to as many empty levels that are spread over fewer than ten atoms.", "run_times": ["r²SCAN and HSE06 on the channel's crystal in our DFT code (4 atoms): 11 s on 16 vCPUs (Intel Xeon).", "melt, quench and vibrations of the glass with PET-MAD, 6 runs (99 atoms): 1,153 to 1,555 s each on 4 vCPUs (AMD EPYC).", "r²SCAN relaxation of the glass in our DFT code, 6 runs (99 atoms): 160 to 822 s each on 16 vCPUs (Intel Xeon).", "levels of the glass in our DFT code, once with HSE06 and twice with dielectric-dependent PBE0, 6 runs (99 atoms): 350 to 639 s each on 16 vCPUs (Intel Xeon).", "melt and quench of the insulator on the channel with PET-MAD, 10 runs (284 atoms): 993 to 1,616 s each on 16 vCPUs (AMD EPYC, Intel Xeon).", "r²SCAN relaxation of the stack in our DFT code, 10 runs (374 atoms): 540 to 2,486 s each on 16 vCPUs (Intel Xeon)."]}